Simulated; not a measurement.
{"material": "amorphous Ga₂O₃ on InAlAs₂", "family": "amorphous insulators on silicon, germanium and other cubic channels", "design": {"channel": "InAlAs2", "host": "Ga", "guest": null, "share": 0.2, "nitrogen": 0}, "what": "one periodic stack of amorphous Ga₂O₃ and InAlAs₂(001), with two interfaces", "formula": "Al24Ga68In24As40O114", "method": "A stack is periodic, with two abrupt interfaces on InAlAs₂(001), and has no native oxide, interlayer, hydrogen or fixed charge. Both of the channel's faces end in Al and In. The insulator has just enough extra anions to take the electrons of the faces' cut bonds. The channel is an unstrained, ordered cell of eight atoms, and not a random alloy. The insulator was melted and quenched between the faces by the learned potential PET-MAD, with every mass set to 25 u, under restraints that keep the channel whole, its back bonds free of anions, the anions apart and the film unpolarised. Then r²SCAN relaxed it for up to about eight steps at one k-point, with the channel's inner planes held, and lined up the two sides by the potentials at their atoms. The insulator's edges are medians over 6 cells of the glass alone, which PET-MAD quenched and r²SCAN relaxed. They are from PBE0 with 1/ε∞ of exact exchange, in one snapshot of PET-MAD's zero-point and 300 K vibrations. The channel's edges are HSE06's at r²SCAN's lattice, with the valence edge raised as spin–orbit coupling raises r²SCAN's. The code is our DFT code, but for the channel's lattice and spin–orbit shift and the glass's ε∞, which are VASP's.", "check_against_measurements": {"summary": "This method failed its check, against internal photoemission from one group on 12 channels and photoemission from seven groups on silicon. Between channels, a change in the insulator's conduction edge over the channel's valence edge was 0.68 eV off (root mean square), where 0.5 was allowed and predicting no change gives 0.70. A change of insulator was 0.69 eV off for electrons, against 0.64, and 0.87 for holes, against 0.92. Without silica, both were about twice as far off as predicting no change. Against internal photoemission, the conduction edges of insulators other than silica lay 0.5 eV too low on silicon, on average, and 0.5 eV too high on germanium. Barriers for holes were 0.7 eV too high on average, and Al₂O₃'s and HfO₂'s on silicon 0.9 to 2.3 eV too high. Nine of the alloy channels weren't compared, SiGe among them. The channel's gap, which the barrier for electrons subtracts, is unchecked, as are the density, the permittivity and the bonds.", "properties": {}}, "caveats": ["The potential feels no long-range field, and it sets where the ions near the interface end up, and so the interface's dipole. Melting eight pairs again in r²SCAN moved their mean barriers by up to 0.7 eV, and the standard errors leave that out.", "A stack has a gap if r²SCAN gives it over 0.3 eV at its one k-point. The others are averaged in, and the mean is unsound if they are the majority.", "By our own rule, a cell is partly crystallised if its cations' strongest Bragg peak is over half a perfect crystal's. Glassy ones have 0.15 to 0.4 of it, and some lie between.", "The hybrid's gaps of these glasses can miss those of real films by about 2 eV either way. Silica's is 9.9 eV against a measured 8.9 (Afanas'ev and Stesmans, 2000)."], "this_stack": {"electron_barrier_ev": -0.771, "hole_barrier_ev": 4.096, "r2scan_gap_at_one_k_point_ev": 0.551}, "mean_of_all_stacks": {"electron_barrier_ev": -0.553, "hole_barrier_ev": 3.878, "percent_with_a_gap": 100.0}, "partly_crystallised": false, "strongest_bragg_peak_of_the_cations": 0.258, "mean_atom_of_the_channel_faces": {"bonds_to_insulator_anions": 2.125, "bonds_to_insulator_cations": 0.188, "bonds_along_the_face": 0.0, "share_with_under_four_bonds": 0.062}, "largest_force_left_ev_angstrom": 0.078, "quench_ps": 13.8, "structure_from_learned_potential": {"lattice_angstrom": [[11.771, 0.0, 0.0], [0.0, 11.771, 0.0], [0.0, 0.0, 33.547]], "sites_fractional": [["Al", 0.0177, 0.9867, 0.4385], ["In", 0.3021, 0.2766, 0.4446], ["Al", 0.0325, 0.5024, 0.4383], ["In", 0.2453, 0.7204, 0.4442], ["Al", 0.5506, 0.9903, 0.4358], ["In", 0.7384, 0.2361, 0.4371], ["Al", 0.503, 0.4911, 0.4577], ["In", 0.7984, 0.7726, 0.4268], ["As", 0.1376, 0.3661, 0.3965], ["As", 0.4036, 0.118, 0.4005], ["As", 0.1282, 0.8626, 0.3951], ["As", 0.3953, 0.6219, 0.3972], ["As", 0.6057, 0.3771, 0.4], ["As", 0.8985, 0.1268, 0.3979], ["As", 0.6366, 0.8704, 0.386], ["As", 0.9086, 0.616, 0.3919], ["Al", 0.0078, 0.254, 0.3528], ["In", 0.2562, 0.0032, 0.3538], ["Al", 0.0082, 0.7527, 0.3494], ["In", 0.257, 0.5067, 0.3523], ["Al", 0.5019, 0.2514, 0.3529], ["In", 0.7645, 0.0145, 0.349], ["Al", 0.4965, 0.7474, 0.3511], ["In", 0.7471, 0.4969, 0.3538], ["As", 0.1142, 0.125, 0.307], ["As", 0.3858, 0.375, 0.307], ["As", 0.1142, 0.625, 0.307], ["As", 0.3858, 0.875, 0.307], ["As", 0.6142, 0.125, 0.307], ["As", 0.8858, 0.375, 0.307], ["As", 0.6142, 0.625, 0.307], ["As", 0.8858, 0.875, 0.307], ["Al", 0.0, 0.0, 0.2632], ["In", 0.25, 0.25, 0.2632], ["Al", 0.0, 0.5, 0.2632], ["In", 0.25, 0.75, 0.2632], ["Al", 0.5, 0.0, 0.2632], ["In", 0.75, 0.25, 0.2632], ["Al", 0.5, 0.5, 0.2632], ["In", 0.75, 0.75, 0.2632], ["As", 0.1142, 0.375, 0.2193], ["As", 0.3858, 0.125, 0.2193], ["As", 0.1142, 0.875, 0.2193], ["As", 0.3858, 0.625, 0.2193], ["As", 0.6142, 0.375, 0.2193], ["As", 0.8858, 0.125, 0.2193], ["As", 0.6142, 0.875, 0.2193], ["As", 0.8858, 0.625, 0.2193], ["Al", 0.0, 0.25, 0.1754], ["In", 0.25, 0.0, 0.1754], ["Al", 0.0, 0.75, 0.1754], ["In", 0.25, 0.5, 0.1754], ["Al", 0.5, 0.25, 0.1754], ["In", 0.75, 0.0, 0.1754], ["Al", 0.5, 0.75, 0.1754], ["In", 0.75, 0.5, 0.1754], ["As", 0.1142, 0.125, 0.1316], ["As", 0.3858, 0.375, 0.1316], ["As", 0.1142, 0.625, 0.1316], ["As", 0.3858, 0.875, 0.1316], ["As", 0.6142, 0.125, 0.1316], ["As", 0.8858, 0.375, 0.1316], ["As", 0.6142, 0.625, 0.1316], ["As", 0.8858, 0.875, 0.1316], ["Al", 0.9969, 0.0028, 0.0902], ["In", 0.2485, 0.2513, 0.0878], ["Al", 0.9957, 0.5015, 0.084], ["In", 0.2564, 0.7403, 0.0866], ["Al", 0.5029, 0.0021, 0.0864], ["In", 0.7508, 0.2505, 0.086], ["Al", 0.4955, 0.5074, 0.0874], ["In", 0.7431, 0.7555, 0.0847], ["As", 0.1105, 0.3669, 0.0414], ["As", 0.3909, 0.1358, 0.0438], ["As", 0.1076, 0.8705, 0.0516], ["As", 0.395, 0.6283, 0.0379], ["As", 0.6104, 0.3834, 0.0448], ["As", 0.8983, 0.1306, 0.0456], ["As", 0.6027, 0.8764, 0.0401], ["As", 0.8803, 0.6337, 0.0362], ["Al", 0.0271, 0.2246, 0.9912], ["In", 0.2418, 0.9993, 0.0117], ["Al", 0.0022, 0.7805, 0.996], ["In", 0.2813, 0.4599, 0.0034], ["Al", 0.5024, 0.2646, 0.997], ["In", 0.7737, 0.9875, 0.0082], ["Al", 0.4369, 0.7992, 0.9769], ["In", 0.7056, 0.534, 0.9973], ["Ga", 0.731, 0.3208, 0.6827], ["O", 0.8033, 0.5741, 0.7714], ["Ga", 0.2296, 0.734, 0.7074], ["Ga", 0.1021, 0.2837, 0.5526], ["O", 0.0636, 0.6607, 0.784], ["Ga", 0.5794, 0.9807, 0.5956], ["Ga", 0.0079, 0.1914, 0.6402], ["O", 0.9183, 0.2104, 0.8188], ["Ga", 0.0603, 0.3679, 0.7181], ["Ga", 0.1125, 0.6641, 0.8426], ["Ga", 0.1917, 0.8115, 0.5445], ["O", 0.4614, 0.1107, 0.5944], ["O", 0.0962, 0.0254, 0.7799], ["O", 0.6417, 0.0862, 0.4601], ["O", 0.7841, 0.642, 0.5987], ["O", 0.1002, 0.9351, 0.5355], ["O", 0.121, 0.5937, 0.4689], ["Ga", 0.4263, 0.8891, 0.5146], ["Ga", 0.1156, 0.544, 0.5217], ["O", 0.6033, 0.3624, 0.7165], ["O", 0.5022, 0.7544, 0.5343], ["O", 0.2211, 0.3608, 0.7292], ["Ga", 0.1922, 0.6308, 0.61], ["Ga", 0.798, 0.9279, 0.7686], ["Ga", 0.6181, 0.2426, 0.7525], ["Ga", 0.6506, 0.747, 0.6099], ["Ga", 0.3468, 0.7439, 0.8661], ["Ga", 0.4178, 0.9084, 0.7157], ["O", 0.9081, 0.2752, 0.9643], ["O", 0.1345, 0.6693, 0.5577], ["O", 0.3735, 0.6864, 0.947], ["Ga", 0.9184, 0.6346, 0.5717], ["Ga", 0.1108, 0.1089, 0.9301], ["O", 0.8845, 0.6715, 0.7002], ["O", 0.315, 0.8923, 0.8759], ["O", 0.9073, 0.8772, 0.9745], ["O", 0.4529, 0.5066, 0.7576], ["O", 0.2727, 0.6222, 0.7433], ["O", 0.7154, 0.875, 0.5862], ["O", 0.6301, 0.2766, 0.6362], ["Ga", 0.0548, 0.3773, 0.8391], ["Ga", 0.3057, 0.4575, 0.7588], ["O", 0.7334, 0.4121, 0.5656], ["O", 0.7322, 0.7585, 0.8292], ["O", 0.3445, 0.9084, 0.9755], ["O", 0.578, 0.6177, 0.4579], ["Ga", 0.614, 0.1697, 0.9158], ["O", 0.3507, 0.9555, 0.7623], ["O", 0.1374, 0.2559, 0.9514], ["Ga", 0.871, 0.8833, 0.5955], ["Ga", 0.7008, 0.5076, 0.6068], ["O", 0.3408, 0.5503, 0.5408], ["O", 0.0086, 0.3428, 0.8898], ["O", 0.2358, 0.894, 0.5919], ["Ga", 0.7879, 0.543, 0.7112], ["O", 0.4376, 0.5279, 0.6683], ["O", 0.1496, 0.8206, 0.8275], ["O", 0.506, 0.8768, 0.467], ["O", 0.9573, 0.434, 0.8014], ["O", 0.1447, 0.256, 0.8205], ["Ga", 0.5124, 0.6335, 0.9222], ["Ga", 0.5833, 0.8029, 0.8369], ["O", 0.5641, 0.2067, 0.5259], ["O", 0.7771, 0.8692, 0.8933], ["O", 0.5656, 0.9418, 0.7067], ["O", 0.9285, 0.8794, 0.4589], ["O", 0.0158, 0.5793, 0.6143], ["O", 0.3607, 0.4367, 0.4625], ["O", 0.3369, 0.2531, 0.5111], ["Ga", 0.5294, 0.4969, 0.7094], ["Ga", 0.6947, 0.6771, 0.7818], ["O", 0.7391, 0.7786, 0.4869], ["Ga", 0.449, 0.0485, 0.7921], ["Ga", 0.3507, 0.8381, 0.625], ["O", 0.0353, 0.3132, 0.6018], ["O", 0.7439, 0.0144, 0.9475], ["Ga", 0.3686, 0.4353, 0.634], ["O", 0.1501, 0.6935, 0.6617], ["Ga", 0.6477, 0.9068, 0.9255], ["O", 0.3327, 0.6414, 0.8232], ["Ga", 0.4221, 0.0042, 0.8726], ["O", 0.6748, 0.0439, 0.6368], ["O", 0.2207, 0.4796, 0.6223], ["O", 0.7339, 0.0353, 0.7995], ["O", 0.4236, 0.5112, 0.8922], ["O", 0.2087, 0.6929, 0.8877], ["O", 0.5036, 0.856, 0.6157], ["O", 0.5722, 0.6111, 0.5983], ["Ga", 0.147, 0.9165, 0.8718], ["O", 0.4926, 0.1657, 0.7632], ["O", 0.7085, 0.1757, 0.7122], ["Ga", 0.145, 0.3762, 0.9183], ["Ga", 0.884, 0.3867, 0.5118], ["Ga", 0.2038, 0.9984, 0.7425], ["O", 0.6019, 0.2005, 0.968], ["O", 0.3684, 0.1151, 0.8356], ["Ga", 0.7719, 0.1602, 0.8288], ["Ga", 0.9326, 0.5904, 0.8], ["O", 0.3425, 0.0242, 0.5168], ["O", 0.7547, 0.196, 0.884], ["Ga", 0.4441, 0.6351, 0.5662], ["O", 0.2646, 0.0958, 0.7079], ["Ga", 0.6361, 0.3462, 0.5296], ["O", 0.9604, 0.2501, 0.5292], ["Ga", 0.8646, 0.3271, 0.7737], ["Ga", 0.8559, 0.8651, 0.5076], ["O", 0.5076, 0.2587, 0.8905], ["Ga", 0.4254, 0.365, 0.9153], ["O", 0.948, 0.6604, 0.8503], ["Ga", 0.3141, 0.4983, 0.8514], ["O", 0.1444, 0.8486, 0.7343], ["Ga", 0.4241, 0.1463, 0.5396], ["O", 0.509, 0.9398, 0.8278], ["Ga", 0.604, 0.7695, 0.7105], ["O", 0.367, 0.2863, 0.6586], ["Ga", 0.8747, 0.8053, 0.8534], ["Ga", 0.1152, 0.0121, 0.5891], ["O", 0.1744, 0.4024, 0.5295], ["O", 0.8352, 0.3925, 0.7226], ["O", 0.8563, 0.225, 0.649], ["Ga", 0.6617, 0.0816, 0.5163], ["Ga", 0.0772, 0.4271, 0.6358], ["O", 0.5018, 0.7363, 0.8779], ["O", 0.7416, 0.4718, 0.6591], ["O", 0.0953, 0.0787, 0.984], ["O", 0.9951, 0.8782, 0.8856], ["Ga", 0.2945, 0.2529, 0.8386], ["Ga", 0.2158, 0.6549, 0.9412], ["O", 0.529, 0.4374, 0.5078], ["Ga", 0.366, 0.4083, 0.5214], ["Ga", 0.8885, 0.1188, 0.5453], ["Ga", 0.4129, 0.6585, 0.772], ["O", 0.0307, 0.4897, 0.6849], ["O", 0.6415, 0.608, 0.7202], ["O", 0.8144, 0.0173, 0.5117], ["Ga", 0.0459, 0.1642, 0.7919], ["Ga", 0.6853, 0.0344, 0.6921], ["O", 0.1614, 0.1392, 0.5552], ["O", 0.1035, 0.0739, 0.6381], ["O", 0.7218, 0.279, 0.7927], ["O", 0.4044, 0.3532, 0.9703], ["Ga", 0.1863, 0.0485, 0.5095], ["O", 0.1497, 0.5048, 0.8494], ["O", 0.1054, 0.284, 0.6725], ["O", 0.1868, 0.0592, 0.8879], ["O", 0.3147, 0.8522, 0.6788], ["O", 0.7543, 0.3088, 0.4945], ["O", 0.2788, 0.3384, 0.8862], ["O", 0.9286, 0.8153, 0.6407], ["O", 0.6148, 0.5437, 0.9461], ["O", 0.4358, 0.3678, 0.5893], ["O", 0.105, 0.7189, 0.9682], ["Ga", 0.7387, 0.1778, 0.617], ["O", 0.2047, 0.497, 0.9457], ["Ga", 0.2529, 0.2369, 0.691], ["O", 0.6864, 0.7767, 0.6637], ["O", 0.5474, 0.6937, 0.7982], ["O", 0.3367, 0.6926, 0.6042], ["Ga", 0.8896, 0.9484, 0.9246], ["O", 0.9592, 0.0907, 0.913], ["O", 0.2876, 0.8023, 0.5013], ["Ga", 0.587, 0.7418, 0.4871], ["O", 0.3296, 0.391, 0.8103], ["O", 0.7154, 0.8026, 0.7489], ["O", 0.997, 0.2577, 0.749], ["O", 0.5492, 0.0212, 0.9038], ["Ga", 0.0632, 0.8244, 0.7815], ["Ga", 0.83, 0.8159, 0.6834], ["O", 0.9562, 0.5213, 0.5357], ["O", 0.917, 0.7889, 0.5519], ["O", 0.9403, 0.4194, 0.4636], ["Ga", 0.8914, 0.2334, 0.9133], ["Ga", 0.9994, 0.6473, 0.6646], ["O", 0.1139, 0.0727, 0.4638], ["O", 0.7457, 0.1543, 0.5642], ["O", 0.4567, 0.7559, 0.7283], ["O", 0.5673, 0.7937, 0.95], ["O", 0.9421, 0.0237, 0.5854], ["O", 0.9158, 0.8598, 0.7968], ["Ga", 0.482, 0.2452, 0.6211], ["O", 0.5544, 0.9836, 0.5395], ["O", 0.8185, 0.9554, 0.7106]]}, "structure_after_r2scan": {"lattice_angstrom": [[11.771, 0.0, 0.0], [0.0, 11.771, 0.0], [0.0, 0.0, 33.547]], "sites_fractional": [["Al", 0.0095, 0.9859, 0.4379], ["In", 0.291, 0.2731, 0.4433], ["Al", 0.0297, 0.5001, 0.4353], ["In", 0.2372, 0.72, 0.4431], ["Al", 0.5426, 0.9885, 0.4354], ["In", 0.7303, 0.2327, 0.4369], ["Al", 0.4956, 0.4886, 0.458], ["In", 0.7899, 0.767, 0.4268], ["As", 0.137, 0.3649, 0.3947], ["As", 0.3982, 0.1167, 0.4006], ["As", 0.1237, 0.8628, 0.3952], ["As", 0.3925, 0.6221, 0.3986], ["As", 0.6011, 0.376, 0.4007], ["As", 0.8936, 0.1278, 0.3986], ["As", 0.6326, 0.8688, 0.3866], ["As", 0.9034, 0.615, 0.3915], ["Al", 0.0051, 0.2525, 0.3522], ["In", 0.2539, 0.001, 0.3531], ["Al", 0.0053, 0.7514, 0.3491], ["In", 0.2577, 0.5073, 0.3515], ["Al", 0.4998, 0.2494, 0.3526], ["In", 0.7623, 0.0125, 0.3491], ["Al", 0.4947, 0.746, 0.3509], ["In", 0.7441, 0.4943, 0.3533], ["As", 0.1142, 0.125, 0.307], ["As", 0.3858, 0.375, 0.307], ["As", 0.1142, 0.625, 0.307], ["As", 0.3858, 0.875, 0.307], ["As", 0.6142, 0.125, 0.307], ["As", 0.8858, 0.375, 0.307], ["As", 0.6142, 0.625, 0.307], ["As", 0.8858, 0.875, 0.307], ["Al", 0.0, 0.0, 0.2632], ["In", 0.25, 0.25, 0.2632], ["Al", 0.0, 0.5, 0.2632], ["In", 0.25, 0.75, 0.2632], ["Al", 0.5, 0.0, 0.2632], ["In", 0.75, 0.25, 0.2632], ["Al", 0.5, 0.5, 0.2632], ["In", 0.75, 0.75, 0.2632], ["As", 0.1142, 0.375, 0.2193], ["As", 0.3858, 0.125, 0.2193], ["As", 0.1142, 0.875, 0.2193], ["As", 0.3858, 0.625, 0.2193], ["As", 0.6142, 0.375, 0.2193], ["As", 0.8858, 0.125, 0.2193], ["As", 0.6142, 0.875, 0.2193], ["As", 0.8858, 0.625, 0.2193], ["Al", 0.0, 0.25, 0.1754], ["In", 0.25, 0.0, 0.1754], ["Al", 0.0, 0.75, 0.1754], ["In", 0.25, 0.5, 0.1754], ["Al", 0.5, 0.25, 0.1754], ["In", 0.75, 0.0, 0.1754], ["Al", 0.5, 0.75, 0.1754], ["In", 0.75, 0.5, 0.1754], ["As", 0.1142, 0.125, 0.1316], ["As", 0.3858, 0.375, 0.1316], ["As", 0.1142, 0.625, 0.1316], ["As", 0.3858, 0.875, 0.1316], ["As", 0.6142, 0.125, 0.1316], ["As", 0.8858, 0.375, 0.1316], ["As", 0.6142, 0.625, 0.1316], ["As", 0.8858, 0.875, 0.1316], ["Al", 0.9955, 0.0033, 0.0899], ["In", 0.2461, 0.2536, 0.0879], ["Al", 0.9931, 0.5031, 0.084], ["In", 0.2534, 0.7435, 0.087], ["Al", 0.5002, 0.0032, 0.086], ["In", 0.7471, 0.2535, 0.0863], ["Al", 0.4942, 0.508, 0.087], ["In", 0.7423, 0.7554, 0.0849], ["As", 0.103, 0.3655, 0.0414], ["As", 0.3854, 0.1366, 0.0429], ["As", 0.1019, 0.8685, 0.0505], ["As", 0.3905, 0.632, 0.0376], ["As", 0.6053, 0.3823, 0.0433], ["As", 0.8902, 0.1297, 0.0456], ["As", 0.596, 0.8714, 0.0399], ["As", 0.8748, 0.6331, 0.0347], ["Al", 0.0142, 0.2222, 0.992], ["In", 0.2337, 0.0014, 0.0113], ["Al", 0.9917, 0.7828, 0.9953], ["In", 0.2708, 0.465, 0.0044], ["Al", 0.4903, 0.2685, 0.996], ["In", 0.7644, 0.9851, 0.0087], ["Al", 0.4253, 0.7986, 0.978], ["In", 0.6934, 0.5375, 0.9959], ["Ga", 0.7133, 0.3151, 0.6836], ["O", 0.7822, 0.5721, 0.7712], ["Ga", 0.2051, 0.7368, 0.705], ["Ga", 0.0881, 0.2797, 0.5518], ["O", 0.0395, 0.6556, 0.7839], ["Ga", 0.5653, 0.9814, 0.5961], ["Ga", 0.978, 0.1951, 0.638], ["O", 0.901, 0.2026, 0.821], ["Ga", 0.0119, 0.3714, 0.7169], ["Ga", 0.0892, 0.6636, 0.8435], ["Ga", 0.1749, 0.8112, 0.5433], ["O", 0.4414, 0.1095, 0.5946], ["O", 0.0819, 0.0212, 0.7841], ["O", 0.6338, 0.0839, 0.4603], ["O", 0.7584, 0.6277, 0.5949], ["O", 0.0838, 0.9342, 0.5343], ["O", 0.112, 0.5916, 0.4679], ["Ga", 0.4144, 0.8874, 0.5146], ["Ga", 0.1021, 0.5428, 0.5203], ["O", 0.5994, 0.3655, 0.7218], ["O", 0.4897, 0.7512, 0.5346], ["O", 0.1811, 0.3687, 0.7291], ["Ga", 0.1723, 0.6321, 0.6085], ["Ga", 0.7757, 0.9271, 0.7665], ["Ga", 0.6036, 0.2359, 0.7536], ["Ga", 0.6286, 0.7427, 0.6081], ["Ga", 0.3245, 0.7466, 0.8634], ["Ga", 0.4001, 0.9079, 0.7141], ["O", 0.8932, 0.2741, 0.9656], ["O", 0.1187, 0.6683, 0.5562], ["O", 0.3583, 0.6872, 0.9476], ["Ga", 0.8946, 0.6263, 0.5688], ["Ga", 0.0935, 0.1084, 0.9298], ["O", 0.8631, 0.6707, 0.6997], ["O", 0.2912, 0.8948, 0.8734], ["O", 0.895, 0.8787, 0.9738], ["O", 0.4242, 0.504, 0.7554], ["O", 0.2492, 0.6257, 0.7408], ["O", 0.6982, 0.8706, 0.5876], ["O", 0.5924, 0.2715, 0.6436], ["Ga", 0.0362, 0.3764, 0.8406], ["Ga", 0.2747, 0.4593, 0.7575], ["O", 0.6882, 0.3731, 0.5792], ["O", 0.7097, 0.7572, 0.8279], ["O", 0.3388, 0.9126, 0.975], ["O", 0.5744, 0.6124, 0.4607], ["Ga", 0.5908, 0.1752, 0.9131], ["O", 0.3305, 0.9561, 0.7599], ["O", 0.1214, 0.2544, 0.9513], ["Ga", 0.8536, 0.8777, 0.5943], ["Ga", 0.6706, 0.5015, 0.6098], ["O", 0.3217, 0.5459, 0.5409], ["O", 0.9893, 0.3453, 0.8914], ["O", 0.2133, 0.8922, 0.5923], ["Ga", 0.7701, 0.5413, 0.7119], ["O", 0.4254, 0.5172, 0.6676], ["O", 0.1264, 0.8169, 0.8267], ["O", 0.4983, 0.8762, 0.4679], ["O", 0.9315, 0.4306, 0.8048], ["O", 0.1254, 0.256, 0.8217], ["Ga", 0.4944, 0.6378, 0.9213], ["Ga", 0.5609, 0.8009, 0.8353], ["O", 0.5481, 0.2023, 0.5243], ["O", 0.7569, 0.8717, 0.8921], ["O", 0.5469, 0.9419, 0.7029], ["O", 0.9221, 0.8763, 0.4584], ["O", 0.9922, 0.5789, 0.6115], ["O", 0.3546, 0.431, 0.4628], ["O", 0.3202, 0.252, 0.5122], ["Ga", 0.5122, 0.49, 0.7101], ["Ga", 0.6721, 0.675, 0.7804], ["O", 0.7307, 0.7744, 0.4874], ["Ga", 0.4269, 0.0473, 0.791], ["Ga", 0.3324, 0.8383, 0.6238], ["O", 0.0153, 0.3138, 0.5999], ["O", 0.7282, 0.013, 0.9479], ["Ga", 0.3432, 0.433, 0.6341], ["O", 0.1263, 0.6966, 0.6593], ["Ga", 0.6291, 0.9113, 0.9252], ["O", 0.3115, 0.6432, 0.8207], ["Ga", 0.4017, 0.0039, 0.8714], ["O", 0.6581, 0.0569, 0.6333], ["O", 0.1976, 0.482, 0.6227], ["O", 0.7145, 0.0316, 0.7995], ["O", 0.4029, 0.5145, 0.8909], ["O", 0.194, 0.6866, 0.8864], ["O", 0.4853, 0.8567, 0.6153], ["O", 0.5478, 0.6073, 0.5993], ["Ga", 0.1236, 0.9235, 0.868], ["O", 0.4768, 0.159, 0.7608], ["O", 0.6957, 0.1723, 0.7132], ["Ga", 0.1264, 0.3775, 0.9199], ["Ga", 0.8839, 0.3788, 0.506], ["Ga", 0.1805, 0.9968, 0.7433], ["O", 0.5866, 0.2075, 0.9648], ["O", 0.3503, 0.1172, 0.8344], ["Ga", 0.755, 0.1534, 0.8301], ["Ga", 0.9093, 0.5864, 0.8011], ["O", 0.3293, 0.0218, 0.5179], ["O", 0.7351, 0.1955, 0.8842], ["Ga", 0.4245, 0.6338, 0.5649], ["O", 0.2276, 0.1048, 0.7107], ["Ga", 0.621, 0.3405, 0.5301], ["O", 0.948, 0.2415, 0.5276], ["Ga", 0.8481, 0.3194, 0.7766], ["Ga", 0.8485, 0.8615, 0.5063], ["O", 0.4837, 0.2632, 0.888], ["Ga", 0.4054, 0.3698, 0.9148], ["O", 0.9251, 0.6618, 0.8503], ["Ga", 0.2929, 0.5017, 0.8504], ["O", 0.1214, 0.8479, 0.7338], ["Ga", 0.408, 0.1463, 0.54], ["O", 0.4855, 0.9377, 0.8263], ["Ga", 0.5836, 0.7663, 0.7087], ["O", 0.3305, 0.2857, 0.6599], ["Ga", 0.8514, 0.8072, 0.8523], ["Ga", 0.0971, 0.0116, 0.5893], ["O", 0.1553, 0.4004, 0.5291], ["O", 0.8347, 0.3923, 0.7238], ["O", 0.8259, 0.2363, 0.6456], ["Ga", 0.6471, 0.0757, 0.5161], ["Ga", 0.0523, 0.4296, 0.6341], ["O", 0.4782, 0.7386, 0.8764], ["O", 0.7211, 0.4685, 0.6617], ["O", 0.0835, 0.0765, 0.9835], ["O", 0.9737, 0.8823, 0.8828], ["Ga", 0.276, 0.2552, 0.8392], ["Ga", 0.2028, 0.6557, 0.9407], ["O", 0.5172, 0.4386, 0.5103], ["Ga", 0.3536, 0.4061, 0.5207], ["Ga", 0.8735, 0.1128, 0.5449], ["Ga", 0.3905, 0.6569, 0.7698], ["O", 0.0053, 0.4957, 0.682], ["O", 0.6209, 0.6054, 0.7208], ["O", 0.801, 0.0104, 0.512], ["Ga", 0.0296, 0.1609, 0.7936], ["Ga", 0.6662, 0.0378, 0.6877], ["O", 0.1481, 0.1363, 0.556], ["O", 0.0778, 0.0806, 0.6372], ["O", 0.7053, 0.2726, 0.794], ["O", 0.3904, 0.3571, 0.9697], ["Ga", 0.174, 0.0473, 0.5096], ["O", 0.1282, 0.5057, 0.8483], ["O", 0.0663, 0.2871, 0.6727], ["O", 0.1639, 0.0641, 0.8855], ["O", 0.2943, 0.8535, 0.6776], ["O", 0.7426, 0.3196, 0.4954], ["O", 0.2584, 0.3411, 0.8864], ["O", 0.9068, 0.8075, 0.6401], ["O", 0.5975, 0.5483, 0.945], ["O", 0.4081, 0.3609, 0.5905], ["O", 0.0918, 0.7274, 0.9647], ["Ga", 0.7038, 0.2108, 0.6106], ["O", 0.1866, 0.4987, 0.9467], ["Ga", 0.2127, 0.244, 0.6925], ["O", 0.6662, 0.7676, 0.6622], ["O", 0.5249, 0.6913, 0.7967], ["O", 0.3183, 0.692, 0.6038], ["Ga", 0.8711, 0.9486, 0.9241], ["O", 0.9405, 0.0914, 0.9133], ["O", 0.2765, 0.8007, 0.502], ["Ga", 0.5781, 0.7409, 0.4873], ["O", 0.3052, 0.3932, 0.8092], ["O", 0.6929, 0.8014, 0.7477], ["O", 0.9768, 0.2513, 0.751], ["O", 0.5299, 0.0243, 0.9021], ["Ga", 0.0403, 0.8172, 0.7806], ["Ga", 0.807, 0.813, 0.6826], ["O", 0.9383, 0.5161, 0.5324], ["O", 0.8998, 0.7815, 0.5519], ["O", 0.9429, 0.4062, 0.4589], ["Ga", 0.8726, 0.2335, 0.9148], ["Ga", 0.9743, 0.65, 0.6615], ["O", 0.1039, 0.073, 0.4639], ["O", 0.7299, 0.149, 0.5622], ["O", 0.4374, 0.7564, 0.7271], ["O", 0.5516, 0.7947, 0.9482], ["O", 0.9264, 0.016, 0.5847], ["O", 0.8938, 0.8586, 0.7947], ["Ga", 0.4486, 0.2404, 0.6239], ["O", 0.541, 0.9805, 0.5405], ["O", 0.795, 0.9533, 0.7084]]}, "definitions": "The barrier for holes is the channel's valence edge less the insulator's, and that for electrons is the insulator's conduction edge less the channel's. By our own rule, the glass's valence edge passes over one filled level for every 20 anions, which in oxides usually puts it 0.2 to 0.7 eV under the highest, and with nitrogen can put it further. Its conduction edge passes over up to as many empty levels that are spread over fewer than ten atoms.", "run_times": ["r²SCAN and HSE06 on the channel's crystal in our DFT code (8 atoms): 322 s on 16 vCPUs (Intel Xeon).", "melt, quench and vibrations of the glass with PET-MAD, 6 runs (125 atoms): 2,142 to 2,286 s each on 4 vCPUs (AMD EPYC).", "r²SCAN relaxation of the glass in our DFT code, 6 runs (125 atoms): 135 to 645 s each on 16 vCPUs (AMD EPYC, Intel Xeon).", "levels of the glass in our DFT code, once with HSE06 and twice with dielectric-dependent PBE0, 6 runs (125 atoms): 434 to 827 s each on 16 vCPUs (AMD EPYC).", "melt and quench of the insulator on the channel with PET-MAD, 10 runs (270 atoms): 627 to 1,713 s each on 16 vCPUs (AMD EPYC, Intel Xeon).", "r²SCAN relaxation of the stack in our DFT code, 10 runs (270 atoms): 322 to 541 s each on 16 vCPUs (AMD EPYC, Intel Xeon)."]}